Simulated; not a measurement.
{"formula": "C6H7Br4NTi", "space_group": "P2_1/c", "property": "relaxed structure and formation energy", "method": {"name": "r²SCAN+rVV10", "program": "dft", "known_error": "On molecular and organic crystals with hydrogen in our tests, none with a Hubbard U, it put 14 formation energies 0.1 eV per atom below their measured enthalpies, and made volumes 5% too small, on average. Its competing phases and elements may have used any of our builds. Put on one zero, their energies agreed within 0.13 meV per atom in nine of ten, but about one magnetic run in fifty ended in another state."}, "notes": ["The hull is built from a list of measured and predicted phases of these elements, in the same method. Most of those were relaxed by a learned potential and then loosely by DFT, which in a few left the potential's cell as it was.", "In our tests the cohesive energies of 22 transition metals missed by 0.4 eV per atom on average, and a compound carries its elements' errors in proportion.", "The formation energy leaves out zero-point energy, which matters with so much hydrogen.", "The cohesive energy is relative to free atoms, and not to free molecules.", "An organic compound can lie far above the hull and still keep, since its bonds change only over high barriers.", "The groups are judged by their atoms' distances, and leave out bonds to metals.", "A label such as H1 counts that element's sites, in the structure's order.", "Our list of phases has no other structure of this formula, so none was compared.", "In a crystal of molecules, the gap in r²SCAN+rVV10 was typically 35 to 45% narrower than by G₀W₀ in our tests."], "structure": {"cell": {"a": 6.673, "b": 9.823, "c": 18.361, "beta": 109.35}, "sites": [["N", "4e", 0.2306, 0.1844, 0.3164], ["H", "4e", 0.0113, 0.1996, 0.1244], ["H", "4e", 0.0763, 0.6041, 0.7456], ["H", "4e", 0.1717, 0.7502, 0.2109], ["H", "4e", 0.2322, 0.7255, 0.8113], ["H", "4e", 0.3453, 0.0782, 0.1328], ["H", "4e", 0.3938, 0.5259, 0.2361], ["H", "4e", 0.479, 0.5993, 0.1205], ["Ti", "4e", 0.1722, 0.2327, 0.4222], ["C", "4e", 0.088, 0.2134, 0.2468], ["C", "4e", 0.109, 0.713, 0.7554], ["C", "4e", 0.1281, 0.1763, 0.1798], ["C", "4e", 0.3144, 0.1087, 0.1848], ["C", "4e", 0.4125, 0.1196, 0.3218], ["C", "4e", 0.4592, 0.0794, 0.2571], ["Br", "4e", 0.005, 0.0084, 0.3973], ["Br", "4e", 0.1124, 0.6724, 0.5441], ["Br", "4e", 0.3051, 0.0463, 0.8988], ["Br", "4e", 0.4489, 0.1788, 0.5362]], "relaxed_in": "r²SCAN+rVV10", "before_relaxation": {"source": "a measured one from the Crystallography Open Database", "space_group": "P2_1/c", "cell": {"a": 6.742, "b": 9.898, "c": 18.398, "beta": 109.66}, "sites": [["N", "4e", 0.2295, 0.1843, 0.3175], ["H", "4e", 0.0351, 0.192, 0.1326], ["H", "4e", 0.0808, 0.6206, 0.742], ["H", "4e", 0.1694, 0.7413, 0.2196], ["H", "4e", 0.2112, 0.7228, 0.8083], ["H", "4e", 0.3456, 0.0815, 0.143], ["H", "4e", 0.4138, 0.5311, 0.2337], ["H", "4e", 0.4917, 0.6002, 0.1269], ["Ti", "4e", 0.1745, 0.2337, 0.4226], ["C", "4e", 0.0922, 0.2132, 0.2483], ["C", "4e", 0.1101, 0.716, 0.7558], ["C", "4e", 0.1343, 0.1731, 0.1821], ["C", "4e", 0.3164, 0.1073, 0.1881], ["C", "4e", 0.4109, 0.1186, 0.3232], ["C", "4e", 0.4589, 0.0781, 0.2606], ["Br", "4e", 0.0106, 0.0131, 0.3988], ["Br", "4e", 0.1028, 0.6727, 0.5436], ["Br", "4e", 0.3049, 0.0495, 0.899], ["Br", "4e", 0.4478, 0.1819, 0.5356]]}}, "values": {"formation_energy_eV_per_atom": -0.413, "energy_above_hull_meV_per_atom": 131, "cohesive_energy_eV_per_atom": 4.53, "band_gap_eV": 2.34, "gap_is_direct": false, "least_direct_gap_eV": 2.38, "density_g_per_cm3": 2.69, "volume_Å3_per_atom": 14.94, "magnetic_order": "none", "covalent_groups_of_non_metals_per_formula_unit": {"C6H7N": 1}, "dimensions_of_bonding": 0, "is_polar": false, "nearest_neighbours_Å": {"H–C": 1.08, "N–C": 1.34, "N–Ti": 2.16, "Ti–Br": 2.35}, "neighbours": {"N": "2 C at 1.34 and 1.35 Å (120° apart) and 1 Ti at 2.16 Å", "H1, H2, H3, H4, H5, H6 and H7": "1 C at 1.08 to 1.09 Å", "Ti": "1 N at 2.16 Å and 4 Br (1 at 2.35, 1 at 2.38 and 2 at 2.44 Å)", "C1": "1 N at 1.35 Å and 2 C at 1.39 and 1.49 Å", "C2": "3 H at 1.09 Å and 1 C at 1.49 Å", "C3, C4 and C6": "1 H at 1.08 Å and 2 C at 1.38 to 1.39 Å (C–C–C 119 to 120°)", "C5": "1 H at 1.09 Å, 1 N at 1.34 Å and 1 C at 1.38 Å (N–C–C 122°)", "Br1, Br2, Br3 and Br4": "1 Ti at 2.35 to 2.44 Å"}, "lowest_mixture_of_other_formulas": [{"formula": "NH4Br", "space_group": "P-43m", "share_of_atoms": 0.316, "formation_energy_eV_per_atom": -0.6, "structure_is_from": "the Materials Project"}, {"formula": "C", "share_of_atoms": 0.276}, {"formula": "TiBr3", "space_group": "P6_3/mcm", "share_of_atoms": 0.21, "formation_energy_eV_per_atom": -1.442, "structure_is_by_analogy": true}, {"formula": "CH4", "space_group": "I-43m", "share_of_atoms": 0.197, "formation_energy_eV_per_atom": -0.258, "structure_is_from": "the Materials Project"}], "energy_above_that_mixture_meV_per_atom": 131}, "measured": ["Measured at 173 K: a = 6.742 Å, b = 9.898 Å, c = 18.398 Å and β = 109.66° (Hensen et al., Acta Crystallographica C, 2000; COD 2011652). The relaxed volume is 1.8% smaller. In the measured cell, the relaxed fractional coordinates put every atom but H within 0.07 Å of its measured place, and every H within 0.20 Å. A measured place of H is often rough, above all where it was found with X-rays, which hardly see H and put it too near the atom that it is bonded to.", "Measured: volume 15.21 Å³/atom (173 K, diffraction)."], "notes_on_the_results": {"notes": ["DFT reaches this structure both by itself and after a learned potential has taken the relaxation's first steps. No distortion of lower symmetry was looked for, except any that an order of spins or orbitals brings, so the crystal may be unstable against one.", "The strongest bonds, judged by their lengths, form separate TiC₆NH₇Br₄ groups, and the shortest contact between those is H–H at 2.61 Å. Between atoms other than H it is C–Br at 3.53 Å.", "The formation energy is relative to N₂ molecules, H₂ molecules, ω-Ti (lower in r²SCAN+rVV10 than its usual form), graphite and solid Br₂.", "The relaxed crystal is itself among the listed phases, and the Materials Project or the COD lists a sample in its space group.", "No moments survive from a start with parallel spins.", "The band gap is indirect, from the zone-boundary point k = (0.5, 0, 0) to a point near k = (0.27, 0.44, 0.07). The least direct gap lies at a point near k = (0.39, 0.08, −0.03). Here k is in the reciprocal axes of the conventional cell."]}, "run_times": {"relaxation_and_ground_state": ["The learned potential PET-MAD, first guess at the structure, which DFT may not use (76 atoms): 30 s on 4 vCPUs (Intel Xeon).", "r²SCAN+rVV10 single point, 2 runs (76 atoms, spin-polarised): 28 s (12 k-points) and 31 s (8 k-points) on 16 vCPUs (Intel Xeon).", "r²SCAN+rVV10 relaxation, 4 runs (76 atoms): from 18 s (12 k-points, 2 steps) to 68 s (8 k-points, 12 steps) on 16 vCPUs (Intel Xeon), summing to 2.9 min.", "r²SCAN+rVV10 single point with band energies, 3 runs (76 atoms, 12 k-points): from 34 s (bands at 48 k-points) to 41 s (bands at 15 k-points) on 16 vCPUs (Intel Xeon), summing to 1.8 min.", "Together these used 92 vCPU-minutes."]}}